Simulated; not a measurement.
{"material": "amorphous Fe₇₃Si₁₄Zr₁₃", "nominal_atomic_percent": {"Fe": 73.0, "Si": 14.0, "Zr": 13.0}, "how_its_cells_were_made": "The learned potential PET-OMat-S 1.0 cooled 4 melts of about 100 atoms (starting temperature 1800 to 2100 K) at 20 to 23 K/ps, with its pressure corrected to DFT's, to 45% of their starting temperature, and then to 300 K in a few ps. VASP, in r²SCAN at one k-point, with collinear spin from a ferromagnetic start, then relaxed each glass's atoms and volume at 0 K. So fast a quench leaves more disorder than a real glass has, and the composition may really crystallise or unmix.", "cell": "Number 3 of 4. One cell's values scatter about the glass's.", "atoms_in_the_cell": {"Fe": 73, "Si": 14, "Zr": 13}, "structure": {"method": "A learned potential's quench, relaxed in r²SCAN by VASP.", "cubic_cell_side_angstrom": 11.002, "positions_angstrom": {"Fe": [[1.81, 3.12, 10.38], [2.15, 9.64, 9.51], [5.54, 9.27, 7.25], [1.41, 3.65, 1.82], [6.33, 4.07, 9.19], [0.77, 0.03, 7.84], [5.08, 7.57, 1.03], [4.67, 6.4, 3.09], [0.16, 2.5, 8.08], [0.87, 7.37, 9.52], [10.91, 2.9, 5.44], [1.48, 10.44, 5.34], [3.08, 10.32, 7.24], [1.0, 8.54, 3.91], [10.41, 0.71, 5.97], [7.78, 1.81, 10.49], [5.31, 8.49, 9.99], [10.61, 0.13, 2.61], [4.15, 5.35, 7.47], [7.9, 0.15, 6.59], [1.98, 1.74, 6.54], [4.07, 3.55, 9.63], [7.4, 6.67, 10.19], [5.52, 0.48, 7.34], [2.96, 7.56, 10.93], [2.58, 5.53, 9.48], [8.58, 6.64, 5.22], [8.67, 1.47, 4.27], [1.34, 5.99, 7.33], [0.97, 5.63, 0.31], [6.3, 7.19, 8.14], [8.01, 3.68, 2.21], [8.94, 3.73, 8.75], [6.38, 5.55, 1.12], [5.45, 4.05, 2.79], [7.25, 8.59, 0.86], [10.39, 2.61, 2.96], [4.42, 2.56, 4.33], [3.64, 9.26, 4.84], [4.49, 0.15, 3.21], [6.93, 3.41, 4.65], [4.99, 6.04, 9.8], [1.56, 1.12, 1.39], [9.48, 0.91, 8.74], [10.3, 7.03, 3.15], [8.51, 6.46, 1.66], [8.74, 2.58, 6.45], [6.37, 1.77, 2.73], [3.26, 10.11, 0.74], [1.62, 6.36, 2.54], [7.52, 10.45, 2.86], [6.38, 9.88, 4.93], [7.54, 7.9, 3.38], [0.22, 4.77, 9.09], [2.86, 1.34, 8.66], [0.93, 8.61, 7.07], [6.31, 1.19, 5.12], [0.65, 4.73, 4.11], [3.84, 2.28, 1.99], [5.77, 3.0, 0.49], [9.72, 5.64, 10.71], [9.18, 4.42, 4.34], [7.76, 8.57, 6.53], [10.99, 6.75, 5.42], [0.88, 0.63, 10.18], [2.38, 4.08, 5.76], [10.15, 4.75, 6.69], [3.04, 4.42, 3.46], [9.31, 10.66, 0.27], [5.47, 1.58, 9.52], [9.44, 8.0, 10.83], [3.17, 8.27, 2.52], [10.63, 9.56, 9.45]], "Si": [[4.44, 10.47, 9.24], [9.28, 8.96, 2.06], [4.77, 4.81, 5.09], [3.46, 1.41, 10.87], [7.3, 1.94, 8.18], [7.88, 4.23, 10.88], [3.93, 0.56, 5.48], [2.1, 10.37, 2.94], [5.45, 8.96, 2.91], [10.36, 4.88, 2.03], [2.24, 3.7, 8.05], [7.09, 5.6, 3.57], [8.57, 1.33, 1.8], [9.69, 9.84, 7.39]], "Zr": [[7.21, 4.99, 6.84], [2.65, 6.73, 5.08], [9.52, 9.43, 4.73], [5.63, 7.34, 5.43], [3.42, 7.76, 8.09], [3.65, 4.99, 0.94], [0.77, 8.95, 0.96], [5.86, 10.98, 0.7], [10.3, 2.73, 0.1], [7.56, 9.88, 9.21], [9.53, 7.09, 8.07], [1.83, 1.91, 3.91], [4.76, 2.85, 7.04]]}}, "density": {"method": "The volume that VASP's r²SCAN gave after the learned potential's quench.", "known_error": "Against 31 measured amorphous metals it was 3% high on average, and its root-mean-square error in a change was 9%.", "g_per_cm3": 7.05}}